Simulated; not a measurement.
{"formula": "Ba12CaAg6", "space_group": "Im-3", "property": "magnetic moments under pressure", "method": {"name": "r²SCAN, from cells of slightly less and more volume with the shape and atoms relaxed, at 0 K", "program": "dft", "known_error": "In our tests of r²SCAN on three strongly magnetic metals, the net moment's fall with pressure was within 12% of the measured one in two of them, but three times too small in YFe₂, and in 29 crystals whose d ln m/d ln V was 1 or more, another meta-GGA found no magnetic order in half, and typically differed by a factor of two in the rest."}, "notes": ["The remaining notes are on the crystal's structure and ground state.", "r²SCAN can give a metal moments that are too large, or that the real one lacks, and can choose the wrong order."], "caution": "Some of these results are doubtful; see the notes after them.", "structure": {"cell": {"a": 12.143}, "sites": [["Ba", "24g", 0, 0.1821, 0.3119], ["Ca", "2a", 0, 0, 0], ["Ag", "12e", 0.1167, 0, 0.5]], "relaxed_in": "r²SCAN", "starting_structure": "a calculated one from the Alexandria database"}, "values": {"log_moment_slope_with_log_volume": -0.44, "hydrostatic_bulk_modulus_GPa": 12.9}, "ground_state": {"method": "r²SCAN", "program": "dft", "energy_above_hull_meV_per_atom": 15, "magnetic_order": "ferromagnetic", "kind_of_order_is_decided_in_this_method": false}, "notes_on_the_results": {"notes": ["With 2% less and more volume (steps of 0.02 in ln V), and the shape and atoms relaxed, in the same magnetic order, the pressure changes by +0.27 and −0.25 GPa, which is a bulk modulus of 12.9 GPa.", "The integral of the spin density's size, which is 0.20 μB per atom, changes by +0.99% when squeezed and by −0.75% when stretched, so d ln m/d ln V is −0.44. The net moment changes by +0.069 and −0.080 μB per formula unit.", "Its elastic constants didn't settle whether the structure is mechanically stable, and these results are for it with its symmetry kept.", "The remaining notes are on the crystal's structure and ground state.", "The magnetic order is undecided, since a rougher run with opposed spins, which are slight within the atomic spheres, ended near or below parallel spins and wasn't followed up."]}, "run_times": {"this_property": ["r²SCAN relaxation in a fixed cell, 3 runs (19 atoms, 5×5×5 k-mesh, spin-polarised): from 43 s (1 step) to 3.4 min (4 steps) on 16 vCPUs, summing to 5.2 min."]}}